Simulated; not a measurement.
{"series": "on bare Ge(100), with buckled dimers (p(2×2)): HY dissociates at a bond to H", "what_changes": "the molecule HY", "about": "These values are gathered from the members' own records, and the series may have further members that aren't given here. A pair of members is compared in the methods that have both. The methods disagree on it if two put it in opposite orders, each by more than any stated margin, and it's otherwise too close to tell if one is within that margin. Signs are counted likewise. A percentage is null where the mean size is within the margin. Agreement between methods doesn't show that they're right.", "quantities": [{"quantity": "the barrier from the lowest earlier minimum on the surface to the saddle, in eV", "methods_and_checks": ["Plane-wave PAW DFT on slabs in the DFT code, with no zero-point terms. A learned potential proposed the structures, r²SCAN+rVV10 converged them, and any other method is a single point on those. This sort of step missed our check against measurements. Against 2 measured activation energies of water's and methanol's sticking on Si(001), with zero-point terms added, r²SCAN+rVV10 was off by 0.45 eV on average (123% of their mean size), and too low in each. On the same structures the error was 0.27 eV (74%) in HSE06-D3(BJ), 0.33 eV (92%) in rev-vdW-DF2, 0.15 eV (40%) in RPBE. An apparent activation energy of sticking is only a rough measure of the saddle's energy from the gas. No precursor was checked. RPBE has no dispersion term, so can put a state that dispersion binds, as it does a large adsorbed molecule, far too high. The methods' agreement is therefore also counted without it."], "members": [{"member": "H₂", "r²SCAN+rVV10": 0.58, "HSE06-D3(BJ)": 0.75, "rev-vdW-DF2": 0.68, "RPBE": 0.79}, {"member": "H₂O", "r²SCAN+rVV10": 0.76, "HSE06-D3(BJ)": 0.94, "rev-vdW-DF2": 0.75, "RPBE": 0.84}, {"member": "H₂S", "r²SCAN+rVV10": 0.2, "HSE06-D3(BJ)": 0.32, "rev-vdW-DF2": 0.23, "RPBE": 0.24}, {"member": "MeOH", "r²SCAN+rVV10": 0.83, "HSE06-D3(BJ)": 1.02, "rev-vdW-DF2": 0.78, "RPBE": 0.86}, {"member": "NH₃", "r²SCAN+rVV10": 1.26, "HSE06-D3(BJ)": 1.42, "rev-vdW-DF2": 1.23, "RPBE": 1.29}, {"member": "N₂H₄", "r²SCAN+rVV10": 1.22, "HSE06-D3(BJ)": 1.39, "rev-vdW-DF2": 1.17, "RPBE": 1.25}], "agreement": {"margin": 0.03, "all methods but RPBE": {"on_each_member's_sign": {"agree": 6, "disagree": 0}, "on_each_pair's_order": {"agree": 13, "disagree": 0, "too_close_to_tell": 2}}, "all methods": {"on_each_member's_sign": {"agree": 6, "disagree": 0}, "on_each_pair's_order": {"agree": 13, "disagree": 0, "too_close_to_tell": 2}}, "HSE06-D3(BJ) against r²SCAN+rVV10": {"on_each_member's_sign": {"agree": 6, "disagree": 0}, "on_each_pair's_order": {"agree": 14, "disagree": 0, "too_close_to_tell": 1}, "mean_difference": 0.165, "mean_absolute_difference_as_percent_of_the_mean_size": 20.4, "mean_absolute_difference_in_changes_between_members_as_percent_of_their_mean_size": 5.6}, "rev-vdW-DF2 against r²SCAN+rVV10": {"on_each_member's_sign": {"agree": 6, "disagree": 0}, "on_each_pair's_order": {"agree": 14, "disagree": 0, "too_close_to_tell": 1}, "mean_difference": -0.00167, "mean_absolute_difference_as_percent_of_the_mean_size": 5.6, "mean_absolute_difference_in_changes_between_members_as_percent_of_their_mean_size": 13.9}, "RPBE against r²SCAN+rVV10": {"on_each_member's_sign": {"agree": 6, "disagree": 0}, "on_each_pair's_order": {"agree": 14, "disagree": 0, "too_close_to_tell": 1}, "mean_difference": 0.07, "mean_absolute_difference_as_percent_of_the_mean_size": 8.7, "mean_absolute_difference_in_changes_between_members_as_percent_of_their_mean_size": 14.5}}}, {"quantity": "the largest rise on the whole way from the reactants to the products, any desorption included, in eV", "methods_and_checks": ["Plane-wave PAW DFT on slabs in the DFT code, with no zero-point terms. A learned potential proposed the structures, r²SCAN+rVV10 converged them, and any other method is a single point on those. This sort of step missed our check against measurements. Against 2 measured activation energies of water's and methanol's sticking on Si(001), with zero-point terms added, r²SCAN+rVV10 was off by 0.45 eV on average (123% of their mean size), and too low in each. On the same structures the error was 0.27 eV (74%) in HSE06-D3(BJ), 0.33 eV (92%) in rev-vdW-DF2, 0.15 eV (40%) in RPBE. An apparent activation energy of sticking is only a rough measure of the saddle's energy from the gas. No precursor was checked. RPBE has no dispersion term, so can put a state that dispersion binds, as it does a large adsorbed molecule, far too high. The methods' agreement is therefore also counted without it."], "members": [{"member": "H₂", "r²SCAN+rVV10": 0.58, "HSE06-D3(BJ)": 0.75, "rev-vdW-DF2": 0.68, "RPBE": 0.83}, {"member": "H₂O", "r²SCAN+rVV10": 0.76, "HSE06-D3(BJ)": 0.94, "rev-vdW-DF2": 0.75, "RPBE": 0.84}, {"member": "H₂S", "r²SCAN+rVV10": 0.2, "HSE06-D3(BJ)": 0.32, "rev-vdW-DF2": 0.23, "RPBE": 0.24}, {"member": "MeOH", "r²SCAN+rVV10": 0.83, "HSE06-D3(BJ)": 1.02, "rev-vdW-DF2": 0.78, "RPBE": 0.86}, {"member": "NH₃", "r²SCAN+rVV10": 1.26, "HSE06-D3(BJ)": 1.42, "rev-vdW-DF2": 1.23, "RPBE": 1.29}, {"member": "N₂H₄", "r²SCAN+rVV10": 1.22, "HSE06-D3(BJ)": 1.39, "rev-vdW-DF2": 1.17, "RPBE": 1.25}], "agreement": {"margin": 0.03, "all methods but RPBE": {"on_each_member's_sign": {"agree": 6, "disagree": 0}, "on_each_pair's_order": {"agree": 13, "disagree": 0, "too_close_to_tell": 2}}, "all methods": {"on_each_member's_sign": {"agree": 6, "disagree": 0}, "on_each_pair's_order": {"agree": 11, "disagree": 0, "too_close_to_tell": 4}}, "HSE06-D3(BJ) against r²SCAN+rVV10": {"on_each_member's_sign": {"agree": 6, "disagree": 0}, "on_each_pair's_order": {"agree": 14, "disagree": 0, "too_close_to_tell": 1}, "mean_difference": 0.165, "mean_absolute_difference_as_percent_of_the_mean_size": 20.4, "mean_absolute_difference_in_changes_between_members_as_percent_of_their_mean_size": 5.6}, "rev-vdW-DF2 against r²SCAN+rVV10": {"on_each_member's_sign": {"agree": 6, "disagree": 0}, "on_each_pair's_order": {"agree": 14, "disagree": 0, "too_close_to_tell": 1}, "mean_difference": -0.00167, "mean_absolute_difference_as_percent_of_the_mean_size": 5.6, "mean_absolute_difference_in_changes_between_members_as_percent_of_their_mean_size": 13.9}, "RPBE against r²SCAN+rVV10": {"on_each_member's_sign": {"agree": 6, "disagree": 0}, "on_each_pair's_order": {"agree": 12, "disagree": 0, "too_close_to_tell": 3}, "mean_difference": 0.0767, "mean_absolute_difference_as_percent_of_the_mean_size": 9.5, "mean_absolute_difference_in_changes_between_members_as_percent_of_their_mean_size": 17.3}}}, {"quantity": "the saddle's energy from the gas, in eV", "methods_and_checks": ["Plane-wave PAW DFT on slabs in the DFT code, with no zero-point terms. A learned potential proposed the structures, r²SCAN+rVV10 converged them, and any other method is a single point on those. This sort of step missed our check against measurements. Against 2 measured activation energies of water's and methanol's sticking on Si(001), with zero-point terms added, r²SCAN+rVV10 was off by 0.45 eV on average (123% of their mean size), and too low in each. On the same structures the error was 0.27 eV (74%) in HSE06-D3(BJ), 0.33 eV (92%) in rev-vdW-DF2, 0.15 eV (40%) in RPBE. An apparent activation energy of sticking is only a rough measure of the saddle's energy from the gas. No precursor was checked. RPBE has no dispersion term, so can put a state that dispersion binds, as it does a large adsorbed molecule, far too high. The methods' agreement is therefore also counted without it."], "members": [{"member": "H₂", "r²SCAN+rVV10": 0.51, "HSE06-D3(BJ)": 0.65, "rev-vdW-DF2": 0.63, "RPBE": 0.83}, {"member": "H₂O", "r²SCAN+rVV10": 0.11, "HSE06-D3(BJ)": 0.37, "rev-vdW-DF2": 0.27, "RPBE": 0.65}, {"member": "H₂S", "r²SCAN+rVV10": -0.59, "HSE06-D3(BJ)": -0.52, "rev-vdW-DF2": -0.43, "RPBE": -0.02}, {"member": "MeOH", "r²SCAN+rVV10": -0.05, "HSE06-D3(BJ)": 0.21, "rev-vdW-DF2": 0.1, "RPBE": 0.73}, {"member": "NH₃", "r²SCAN+rVV10": 0.04, "HSE06-D3(BJ)": 0.23, "rev-vdW-DF2": 0.23, "RPBE": 0.65}, {"member": "N₂H₄", "r²SCAN+rVV10": -0.22, "HSE06-D3(BJ)": 0.02, "rev-vdW-DF2": -0.01, "RPBE": 0.62}], "agreement": {"margin": 0.03, "all methods but RPBE": {"on_each_member's_sign": {"agree": 4, "disagree": 1, "too_close_to_tell": 1}, "on_each_pair's_order": {"agree": 14, "disagree": 0, "too_close_to_tell": 1}}, "all methods": {"on_each_member's_sign": {"agree": 3, "disagree": 2, "too_close_to_tell": 1}, "on_each_pair's_order": {"agree": 10, "disagree": 2, "too_close_to_tell": 3}}, "HSE06-D3(BJ) against r²SCAN+rVV10": {"on_each_member's_sign": {"agree": 4, "disagree": 1, "too_close_to_tell": 1}, "on_each_pair's_order": {"agree": 14, "disagree": 0, "too_close_to_tell": 1}, "mean_difference": 0.193, "mean_absolute_difference_as_percent_of_the_mean_size": 76.3, "mean_absolute_difference_in_changes_between_members_as_percent_of_their_mean_size": 20.7}, "rev-vdW-DF2 against r²SCAN+rVV10": {"on_each_member's_sign": {"agree": 4, "disagree": 1, "too_close_to_tell": 1}, "on_each_pair's_order": {"agree": 15, "disagree": 0}, "mean_difference": 0.165, "mean_absolute_difference_as_percent_of_the_mean_size": 65.1, "mean_absolute_difference_in_changes_between_members_as_percent_of_their_mean_size": 8.7}, "RPBE against r²SCAN+rVV10": {"on_each_member's_sign": {"agree": 3, "disagree": 2, "too_close_to_tell": 1}, "on_each_pair's_order": {"agree": 10, "disagree": 2, "too_close_to_tell": 3}, "mean_difference": 0.61, "mean_absolute_difference_as_percent_of_the_mean_size": 240.8, "mean_absolute_difference_in_changes_between_members_as_percent_of_their_mean_size": 51.1}}}, {"quantity": "the adsorption energy, in eV", "methods_and_checks": ["Plane-wave PAW DFT on slabs in the DFT code, with no zero-point terms. A learned potential proposed the structures, r²SCAN+rVV10 converged them, and any other method is a single point on those. This sort of step missed our check against measurements. Against 2 measured activation energies of water's and methanol's sticking on Si(001), with zero-point terms added, r²SCAN+rVV10 was off by 0.45 eV on average (123% of their mean size), and too low in each. On the same structures the error was 0.27 eV (74%) in HSE06-D3(BJ), 0.33 eV (92%) in rev-vdW-DF2, 0.15 eV (40%) in RPBE. An apparent activation energy of sticking is only a rough measure of the saddle's energy from the gas. No precursor was checked. RPBE has no dispersion term, so can put a state that dispersion binds, as it does a large adsorbed molecule, far too high. The methods' agreement is therefore also counted without it."], "members": [{"member": "H₂", "r²SCAN+rVV10": -0.06, "HSE06-D3(BJ)": -0.1, "rev-vdW-DF2": -0.05, "RPBE": 0.03}, {"member": "H₂O", "r²SCAN+rVV10": -0.65, "HSE06-D3(BJ)": -0.57, "rev-vdW-DF2": -0.48, "RPBE": -0.19}, {"member": "H₂S", "r²SCAN+rVV10": -0.79, "HSE06-D3(BJ)": -0.84, "rev-vdW-DF2": -0.66, "RPBE": -0.25}, {"member": "MeOH", "r²SCAN+rVV10": -0.89, "HSE06-D3(BJ)": -0.81, "rev-vdW-DF2": -0.68, "RPBE": -0.13}, {"member": "NH₃", "r²SCAN+rVV10": -1.22, "HSE06-D3(BJ)": -1.19, "rev-vdW-DF2": -1.0, "RPBE": -0.64}, {"member": "N₂H₄", "r²SCAN+rVV10": -1.44, "HSE06-D3(BJ)": -1.37, "rev-vdW-DF2": -1.17, "RPBE": -0.63}], "agreement": {"margin": 0.03, "all methods but RPBE": {"on_each_member's_sign": {"agree": 6, "disagree": 0}, "on_each_pair's_order": {"agree": 14, "disagree": 0, "too_close_to_tell": 1}}, "all methods": {"on_each_member's_sign": {"agree": 5, "disagree": 0, "too_close_to_tell": 1}, "on_each_pair's_order": {"agree": 12, "disagree": 2, "too_close_to_tell": 1}}, "HSE06-D3(BJ) against r²SCAN+rVV10": {"on_each_member's_sign": {"agree": 6, "disagree": 0}, "on_each_pair's_order": {"agree": 14, "disagree": 0, "too_close_to_tell": 1}, "mean_difference": 0.0283, "mean_absolute_difference_as_percent_of_the_mean_size": 6.9, "mean_absolute_difference_in_changes_between_members_as_percent_of_their_mean_size": 12.1}, "rev-vdW-DF2 against r²SCAN+rVV10": {"on_each_member's_sign": {"agree": 6, "disagree": 0}, "on_each_pair's_order": {"agree": 14, "disagree": 0, "too_close_to_tell": 1}, "mean_difference": 0.168, "mean_absolute_difference_as_percent_of_the_mean_size": 20.0, "mean_absolute_difference_in_changes_between_members_as_percent_of_their_mean_size": 18.5}, "RPBE against r²SCAN+rVV10": {"on_each_member's_sign": {"agree": 5, "disagree": 0, "too_close_to_tell": 1}, "on_each_pair's_order": {"agree": 12, "disagree": 2, "too_close_to_tell": 1}, "mean_difference": 0.54, "mean_absolute_difference_as_percent_of_the_mean_size": 64.2, "mean_absolute_difference_in_changes_between_members_as_percent_of_their_mean_size": 52.1}}}, {"quantity": "the reaction energy, in eV", "methods_and_checks": ["Plane-wave PAW DFT on slabs in the DFT code, with no zero-point terms. A learned potential proposed the structures, r²SCAN+rVV10 converged them, and any other method is a single point on those. This sort of step missed our check against measurements. Against 2 measured activation energies of water's and methanol's sticking on Si(001), with zero-point terms added, r²SCAN+rVV10 was off by 0.45 eV on average (123% of their mean size), and too low in each. On the same structures the error was 0.27 eV (74%) in HSE06-D3(BJ), 0.33 eV (92%) in rev-vdW-DF2, 0.15 eV (40%) in RPBE. An apparent activation energy of sticking is only a rough measure of the saddle's energy from the gas. No precursor was checked. RPBE has no dispersion term, so can put a state that dispersion binds, as it does a large adsorbed molecule, far too high. The methods' agreement is therefore also counted without it."], "members": [{"member": "H₂", "r²SCAN+rVV10": -1.25, "HSE06-D3(BJ)": -1.21, "rev-vdW-DF2": -0.83, "RPBE": -0.69}, {"member": "H₂O", "r²SCAN+rVV10": -1.29, "HSE06-D3(BJ)": -1.12, "rev-vdW-DF2": -0.9, "RPBE": -0.63}, {"member": "H₂S", "r²SCAN+rVV10": -1.75, "HSE06-D3(BJ)": -1.74, "rev-vdW-DF2": -1.38, "RPBE": -1.02}, {"member": "MeOH", "r²SCAN+rVV10": -1.46, "HSE06-D3(BJ)": -1.31, "rev-vdW-DF2": -1.09, "RPBE": -0.6}, {"member": "NH₃", "r²SCAN+rVV10": -1.07, "HSE06-D3(BJ)": -0.97, "rev-vdW-DF2": -0.68, "RPBE": -0.35}, {"member": "N₂H₄", "r²SCAN+rVV10": -1.47, "HSE06-D3(BJ)": -1.3, "rev-vdW-DF2": -1.03, "RPBE": -0.43}], "agreement": {"margin": 0.03, "all methods but RPBE": {"on_each_member's_sign": {"agree": 6, "disagree": 0}, "on_each_pair's_order": {"agree": 13, "disagree": 1, "too_close_to_tell": 1}}, "all methods": {"on_each_member's_sign": {"agree": 6, "disagree": 0}, "on_each_pair's_order": {"agree": 9, "disagree": 4, "too_close_to_tell": 2}}, "HSE06-D3(BJ) against r²SCAN+rVV10": {"on_each_member's_sign": {"agree": 6, "disagree": 0}, "on_each_pair's_order": {"agree": 13, "disagree": 1, "too_close_to_tell": 1}, "mean_difference": 0.107, "mean_absolute_difference_as_percent_of_the_mean_size": 7.7, "mean_absolute_difference_in_changes_between_members_as_percent_of_their_mean_size": 29.3}, "rev-vdW-DF2 against r²SCAN+rVV10": {"on_each_member's_sign": {"agree": 6, "disagree": 0}, "on_each_pair's_order": {"agree": 14, "disagree": 0, "too_close_to_tell": 1}, "mean_difference": 0.397, "mean_absolute_difference_as_percent_of_the_mean_size": 28.7, "mean_absolute_difference_in_changes_between_members_as_percent_of_their_mean_size": 11.8}, "RPBE against r²SCAN+rVV10": {"on_each_member's_sign": {"agree": 6, "disagree": 0}, "on_each_pair's_order": {"agree": 9, "disagree": 4, "too_close_to_tell": 2}, "mean_difference": 0.762, "mean_absolute_difference_as_percent_of_the_mean_size": 55.1, "mean_absolute_difference_in_changes_between_members_as_percent_of_their_mean_size": 71.2}}}]}